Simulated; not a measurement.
{"formula": "VAs2O7", "space_group": "P2_1", "property": "infrared spectrum", "method": {"name": "r²SCAN+U (U = 1 eV on V), from the harmonic vibrations at Γ and the Born charges, with those charges from Berry phases, and with the electronic permittivity in HSE06", "program": "dft", "known_error": "In our tests of r²SCAN on 200 measured infrared and Raman lines of 41 crystals, half of the frequencies were within 1.6% and nine in ten within 7%, soft ones worst, but no intensity was compared with a measurement; none of those tests was on a magnet."}, "notes": ["In our tests HSE06's electronic permittivity was 5% below the measured one in MnO, and 7 to 25% below PBEsol+U's in four oxides.", "By symmetry, the optical modes are 29A + 28B, seen in both Raman and infrared spectra.", "Only a few kinds of bond are examined in naming a mode's motion, so it may also stretch others.", "The lines are at their harmonic, transverse frequencies. Stability away from Γ wasn't calculated. Intensities are areas, averaged over directions and for a mole of the formula as it's written. A relative one has the largest as 100. Brackets give the direction of the field that is absorbed. Only the main shares of the kinetic energy are given.", "The remaining notes are on the crystal's structure and ground state.", "r²SCAN+U can choose the wrong magnetic order, or give one to a crystal that really has none.", "A U can give moments to a compound with one d electron that really has none, as it does the metal SrVO₃, and VO₂, whose ions really pair."], "values": {"infrared_active_lines": 57, "strongest_line_cm-1": 767, "its_intensity_km_per_mol": 1966, "total_intensity_km_per_mol": 12124, "highest_polar_longitudinal_frequency_cm-1": 985, "lines": [{"frequency_cm-1": 65, "symmetry": "A (∥ b)", "relative_intensity": 0, "raman_active": true, "kinetic_energy": "As 54%, O 42%"}, {"frequency_cm-1": 86, "symmetry": "B (⊥ b)", "relative_intensity": 0, "raman_active": true, "kinetic_energy": "O 76%, As 24%"}, {"frequency_cm-1": 99, "symmetry": "A (∥ b)", "relative_intensity": 0, "raman_active": true, "kinetic_energy": "O 83%", "motion": "bends As₂O₇ groups"}, {"frequency_cm-1": 109, "symmetry": "A (∥ b)", "relative_intensity": 0, "raman_active": true, "kinetic_energy": "As 48%, O 37%"}, {"frequency_cm-1": 136, "symmetry": "B (⊥ b)", "relative_intensity": 0, "raman_active": true, "kinetic_energy": "O 50%, As 42%"}, {"frequency_cm-1": 145, "symmetry": "A (∥ b)", "relative_intensity": 0, "raman_active": true, "kinetic_energy": "O 64%, As 31%"}, {"frequency_cm-1": 150, "symmetry": "B (⊥ b)", "relative_intensity": 0, "raman_active": true, "kinetic_energy": "O 52%, As 41%"}, {"frequency_cm-1": 160, "symmetry": "B (⊥ b)", "relative_intensity": 1, "raman_active": true, "kinetic_energy": "O 57%, As 39%"}, {"frequency_cm-1": 169, "symmetry": "A (∥ b)", "relative_intensity": 0, "raman_active": true, "kinetic_energy": "O 51%, As 34%, V 16%"}, {"frequency_cm-1": 186, "symmetry": "A (∥ b)", "relative_intensity": 0, "raman_active": true, "kinetic_energy": "O 52%, As 31%, V 18%", "motion": "bends As₂O₇ groups"}, {"frequency_cm-1": 206, "symmetry": "B (⊥ b)", "relative_intensity": 0, "raman_active": true, "kinetic_energy": "O 79%, As 18%", "motion": "bends As₂O₇ groups"}, {"frequency_cm-1": 209, "symmetry": "A (∥ b)", "relative_intensity": 20, "raman_active": true, "kinetic_energy": "O 73%, V 17%"}, {"frequency_cm-1": 211, "symmetry": "A (∥ b)", "relative_intensity": 0, "raman_active": true, "kinetic_energy": "O 61%, As 20%, V 19%"}, {"frequency_cm-1": 226, "symmetry": "B (⊥ b)", "relative_intensity": 0, "raman_active": true, "kinetic_energy": "O 69%, As 16%"}, {"frequency_cm-1": 234, "symmetry": "B (⊥ b)", "relative_intensity": 3, "raman_active": true, "kinetic_energy": "O 66%, V 17%, As 16%", "motion": "bends As₂O₇ groups"}, {"frequency_cm-1": 242, "symmetry": "A (∥ b)", "relative_intensity": 0, "raman_active": true, "kinetic_energy": "As 50%, O 46%"}, {"frequency_cm-1": 244, "symmetry": "B (⊥ b)", "relative_intensity": 15, "raman_active": true, "kinetic_energy": "O 53%, V 41%"}, {"frequency_cm-1": 257, "symmetry": "B (⊥ b)", "relative_intensity": 68, "raman_active": true, "kinetic_energy": "O 68%, V 21%", "motion": "bends As₂O₇ groups"}, {"frequency_cm-1": 270, "symmetry": "A (∥ b)", "relative_intensity": 0, "raman_active": true, "kinetic_energy": "O 51%, V 45%"}, {"frequency_cm-1": 285, "symmetry": "A (∥ b)", "relative_intensity": 9, "raman_active": true, "kinetic_energy": "O 73%, As 25%", "motion": "bends As₂O₇ groups"}, {"frequency_cm-1": 292, "symmetry": "B (⊥ b)", "relative_intensity": 2, "raman_active": true, "kinetic_energy": "O 81%, As 17%", "motion": "bends As₂O₇ groups"}, {"frequency_cm-1": 296, "symmetry": "B (⊥ b)", "relative_intensity": 6, "raman_active": true, "kinetic_energy": "O 70%, V 16%", "motion": "bends As₂O₇ groups"}, {"frequency_cm-1": 296, "symmetry": "A (∥ b)", "relative_intensity": 0, "raman_active": true, "kinetic_energy": "O 94%", "motion": "bends As₂O₇ groups"}, {"frequency_cm-1": 309, "symmetry": "B (⊥ b)", "relative_intensity": 16, "raman_active": true, "kinetic_energy": "O 63%, As 29%", "motion": "bends As₂O₇ groups"}, {"frequency_cm-1": 311, "symmetry": "A (∥ b)", "relative_intensity": 17, "raman_active": true, "kinetic_energy": "O 85%", "motion": "bends As₂O₇ groups"}, {"frequency_cm-1": 331, "symmetry": "A (∥ b)", "relative_intensity": 3, "raman_active": true, "kinetic_energy": "O 80%", "motion": "bends As₂O₇ groups"}, {"frequency_cm-1": 338, "symmetry": "B (⊥ b)", "relative_intensity": 7, "raman_active": true, "kinetic_energy": "O 77%, As 20%", "motion": "bends As₂O₇ groups"}, {"frequency_cm-1": 355, "symmetry": "A (∥ b)", "relative_intensity": 0, "raman_active": true, "kinetic_energy": "O 76%, As 23%", "motion": "bends As₂O₇ groups"}, {"frequency_cm-1": 372, "symmetry": "B (⊥ b)", "relative_intensity": 0, "raman_active": true, "kinetic_energy": "O 55%, As 29%, V 16%", "motion": "bends As₂O₇ groups"}, {"frequency_cm-1": 385, "symmetry": "A (∥ b)", "relative_intensity": 0, "raman_active": true, "kinetic_energy": "O 85%", "motion": "bends As₂O₇ groups"}, {"frequency_cm-1": 386, "symmetry": "B (⊥ b)", "relative_intensity": 2, "raman_active": true, "kinetic_energy": "O 80%", "motion": "bends As₂O₇ groups"}, {"frequency_cm-1": 403, "symmetry": "A (∥ b)", "relative_intensity": 23, "raman_active": true, "kinetic_energy": "O 56%, V 27%, As 16%", "motion": "bends As₂O₇ groups"}, {"frequency_cm-1": 417, "symmetry": "A (∥ b)", "relative_intensity": 4, "raman_active": true, "kinetic_energy": "O 65%, As 22%", "motion": "bends As₂O₇ groups"}, {"frequency_cm-1": 417, "symmetry": "B (⊥ b)", "relative_intensity": 2, "raman_active": true, "kinetic_energy": "O 58%, V 26%, As 15%"}, {"frequency_cm-1": 447, "symmetry": "B (⊥ b)", "relative_intensity": 21, "raman_active": true, "kinetic_energy": "O 78%", "motion": "bends As₂O₇ groups"}, {"frequency_cm-1": 460, "symmetry": "A (∥ b)", "relative_intensity": 1, "raman_active": true, "kinetic_energy": "O 70%, V 16%", "motion": "bends As₂O₇ groups"}, {"frequency_cm-1": 463, "symmetry": "B (⊥ b)", "relative_intensity": 23, "raman_active": true, "kinetic_energy": "O 77%", "motion": "bends As₂O₇ groups"}, {"frequency_cm-1": 471, "symmetry": "A (∥ b)", "relative_intensity": 4, "raman_active": true, "kinetic_energy": "O 69%, V 18%", "motion": "bends As₂O₇ groups"}, {"frequency_cm-1": 471, "symmetry": "B (⊥ b)", "relative_intensity": 15, "raman_active": true, "kinetic_energy": "O 66%, V 19%, As 15%", "motion": "bends As₂O₇ groups"}, {"frequency_cm-1": 510, "symmetry": "A (∥ b)", "relative_intensity": 8, "raman_active": true, "kinetic_energy": "O 66%, V 24%", "motion": "bends As₂O₇ groups"}, {"frequency_cm-1": 521, "symmetry": "B (⊥ b)", "relative_intensity": 13, "raman_active": true, "kinetic_energy": "O 74%, V 16%", "motion": "bends As₂O₇ groups"}, {"frequency_cm-1": 581, "symmetry": "A (∥ b)", "relative_intensity": 10, "raman_active": true, "kinetic_energy": "O 74%, As 26%", "motion": "stretches As–O symmetrically"}, {"frequency_cm-1": 611, "symmetry": "B (⊥ b)", "relative_intensity": 1, "raman_active": true, "kinetic_energy": "O 69%, As 25%", "motion": "stretches As–O symmetrically"}, {"frequency_cm-1": 750, "symmetry": "A (∥ b)", "relative_intensity": 12, "raman_active": true, "kinetic_energy": "O 88%", "motion": "stretches As–O antisymmetrically"}, {"frequency_cm-1": 757, "symmetry": "B (⊥ b)", "relative_intensity": 58, "raman_active": true, "kinetic_energy": "O 86%", "motion": "stretches As–O antisymmetrically"}, {"frequency_cm-1": 767, "symmetry": "B (⊥ b)", "relative_intensity": 100, "raman_active": true, "kinetic_energy": "O 84%, As 15%", "motion": "stretches As–O antisymmetrically"}, {"frequency_cm-1": 768, "symmetry": "A (∥ b)", "relative_intensity": 0, "raman_active": true, "kinetic_energy": "O 84%, As 16%", "motion": "stretches As–O antisymmetrically"}, {"frequency_cm-1": 794, "symmetry": "B (⊥ b)", "relative_intensity": 22, "raman_active": true, "kinetic_energy": "O 81%, As 19%", "motion": "stretches As–O antisymmetrically"}, {"frequency_cm-1": 808, "symmetry": "A (∥ b)", "relative_intensity": 6, "raman_active": true, "kinetic_energy": "O 83%, As 16%", "motion": "stretches As–O antisymmetrically"}, {"frequency_cm-1": 822, "symmetry": "A (∥ b)", "relative_intensity": 69, "raman_active": true, "kinetic_energy": "O 82%, As 18%", "motion": "stretches As–O antisymmetrically"}, {"frequency_cm-1": 838, "symmetry": "B (⊥ b)", "relative_intensity": 38, "raman_active": true, "kinetic_energy": "O 82%, As 17%", "motion": "stretches As–O antisymmetrically"}, {"frequency_cm-1": 849, "symmetry": "A (∥ b)", "relative_intensity": 5, "raman_active": true, "kinetic_energy": "O 84%, As 16%", "motion": "stretches As–O antisymmetrically"}, {"frequency_cm-1": 893, "symmetry": "B (⊥ b)", "relative_intensity": 4, "raman_active": true, "kinetic_energy": "O 98%", "motion": "stretches As–O"}, {"frequency_cm-1": 903, "symmetry": "A (∥ b)", "relative_intensity": 1, "raman_active": true, "kinetic_energy": "O 96%", "motion": "stretches As–O"}, {"frequency_cm-1": 908, "symmetry": "B (⊥ b)", "relative_intensity": 0, "raman_active": true, "kinetic_energy": "O 94%", "motion": "stretches As–O symmetrically"}, {"frequency_cm-1": 943, "symmetry": "A (∥ b)", "relative_intensity": 0, "raman_active": true, "kinetic_energy": "O 96%", "motion": "stretches As–O symmetrically"}, {"frequency_cm-1": 982, "symmetry": "B (⊥ b)", "relative_intensity": 0, "raman_active": true, "kinetic_energy": "O 84%, As 16%", "motion": "stretches As–O antisymmetrically"}]}, "structure": {"cell": {"a": 4.957, "b": 7.979, "c": 7.265, "beta": 106.88}, "sites": [["V", "2a", 0.2124, 0, 0.2274], ["As", "2a", 0.2184, 0.2722, 0.5931], ["As", "2a", 0.4031, 0.6749, 0.009], ["O", "2a", 0.1099, 0.1698, 0.386], ["O", "2a", 0.0715, 0.8218, 0.3415], ["O", "2a", 0.156, 0.5277, 0.9537], ["O", "2a", 0.2818, 0.8677, 0.0233], ["O", "2a", 0.397, 0.1206, 0.7576], ["O", "2a", 0.3817, 0.1791, 0.1317], ["O", "2a", 0.4179, 0.4414, 0.594]], "relaxed_in": "r²SCAN+U (U = 1 eV on V)", "starting_structure": "a calculated one from the Open Quantum Materials Database"}, "ground_state": {"method": "r²SCAN+U", "program": "dft", "energy_above_hull_meV_per_atom": 7, "magnetic_order": "antiferromagnetic"}, "notes_on_the_results": {"notes": ["The Born charges, as means over directions and each element's atoms, are 5.80 for V, 4.42 for As and −2.09 for O. A line's dipole needn't follow from the mean Born charges, since their principal values run from 2.58 to 5.82 for As and from −4.89 to −0.84 for O."]}, "run_times": {"this_property": ["r²SCAN+U finite-difference Γ-point phonons with their ground state (40 atoms, 54 k-points, spin-polarised): 58 min on 16 vCPUs (AMD EPYC).", "r²SCAN+U single point with Berry-phase polarisation, 61 runs (40 atoms, 100 k-points, spin-polarised): 57 s to 3.8 min each on 16 vCPUs, summing to 2.7 h.", "HSE06 single point (40 atoms, 16 k-points, spin-polarised): 30 min on 16 vCPUs (AMD EPYC).", "HSE06 DFPT permittivity and Born charges with their ground state (40 atoms, 16 k-points, further k-points of its own for the field's response, spin-polarised): 17 min on 32 vCPUs (AMD EPYC).", "Together these used 76 vCPU-hours."]}}